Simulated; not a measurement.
{"formula": "CaZn3O4", "space_group": "Cm", "property": "point defect", "of": {"defect": "Al on Zn's site", "site": ["Zn", "2a", 0.5006, 0, 0.4877]}, "method": {"name": "HSE06 supercell at one k-point, with the atoms held where r²SCAN left them after a search in PBEsol, and corrected for its size", "program": "VASP 6.6.1, with our DFT code for the band gap and the permittivities, and pydefect 0.10.1 for the correction"}, "notes": ["Charges from +1 to −1 were calculated, in a supercell of 72 atoms whose images lie 10.1 Å apart. There, at one mean-value k-point, away from Γ, VASP relaxed twelve defect structures with PBEsol, and then, with r²SCAN, the best at each charge that the defect held. A relaxation stops, often at its first step in the second functional, once it is predicted to gain under 4 meV more in the first or 8 meV in the second, and that gain is counted. One that runs out of steps may have up to 50 meV left. The size correction (after Kumagai and Oba) uses a static permittivity of 8.8 to 9.5 by axis. Of three sites it is on the one that is lowest at a charge of +1, by 0.12 and 0.22 eV in PBEsol. Its other charges were started only there, and on another site its levels may differ.", "Only the nearest neighbours are listed, so longer bonds may be left out.", "The remaining notes are on the crystal's structure and ground state.", "The gap of an oxide of Zn, Cd, In or tetravalent Sn in r²SCAN is often half the real one."], "caution": "Some of these results are doubtful; see the notes after them.", "values": {"host_band_gap_eV": 3.02, "stable_charges": [1, 0], "transition_levels": [{"charges": "+1/0", "above_valence_band_eV": 2.98, "below_conduction_band_eV": 0.04, "kind": "shallow donor"}]}, "structure": {"cell": {"a": 12.103, "b": 3.374, "c": 5.784, "beta": 117.89}, "sites": [["Ca", "2a", 0, 0, 0], ["Zn", "2a", 0.2402, 0, 0.8913], ["Zn", "2a", 0.5006, 0, 0.4877], ["Zn", "2a", 0.7557, 0, 0.4133], ["O", "2a", 0.0552, 0, 0.6887], ["O", "2a", 0.3087, 0, 0.2922], ["O", "2a", 0.5742, 0, 0.2545], ["O", "2a", 0.7935, 0, 0.7895]], "relaxed_in": "r²SCAN", "starting_structure": "a calculated one from the Alexandria database"}, "ground_state": {"method": "r²SCAN", "program": "our DFT code", "energy_above_hull_meV_per_atom": 100, "magnetic_order": "none"}, "notes_on_the_results": {"notes": ["VASP then ran HSE06 on two of the defect's structures and on the perfect cell, with the atoms held. Those are the states that were stable in r²SCAN or might become so, and the hybrid hasn't tested any other charge. The valence-band top is the perfect cell's highest level, moved by r²SCAN's step from its k-point to the true top, and the gap of 3.0 eV is HSE06's by our DFT code.", "As the Fermi level rises through the gap, the defect's charge goes from +1 to 0. (+1/0) is shallow: no deeper state of its electron was found, and a hydrogen-like model with a calculated band mass of 0.26 free-electron masses binds it by roughly 0.043 eV. No negative state was found to be stable in the gap.", "Counting from the valence-band top, the study from r²SCAN's energies, in the same gap, has (+1/0) shallow, about 0.043 eV from the conduction-band bottom by a hydrogen-like model.", "At a charge of +1, it has 4 O at 1.75 to 1.83 Å, where Zn had 4 O at 1.93 to 2.05 Å.", "In HSE06 some of the charge is in a band at a charge of 0, so that state is left out.", "At a charge of −1 the extra electrons spread widely from each of the search's usual starting structures that settled in PBEsol, whose conduction band lies too low. So four distorted starting structures were relaxed again at a k-point where that band lies 0.95 eV higher. None gave a settled structure with those electrons localised in the gap. A DX centre isn't ruled out.", "These further numbers aren't settled. A state at a charge of 0 isn't counted, since some of the charge is in a band. If it is counted, then by HSE06's own states, at +1 and 0, (+1/0) lies 0.36 eV inside the conduction band. The energy of so spread an electron depends on the cell. At its one k-point, the perfect crystal's lowest empty level lies 0.75 eV above the conduction-band bottom, and the electron gains up to 0.14 eV by exchange with itself.", "A shallow level's depth isn't the hybrid's own, since the model takes its mass and permittivity from the study in r²SCAN. HSE06 often makes so wide a gap too narrow, by a few tenths of an eV or, in the widest, by over 2 eV, so levels may lie further from one edge or both than is given, and one just inside the true gap may be missed.", "The remaining notes are on the crystal's structure and ground state.", "Learned potentials relaxed some other structures of this formula and put them higher, and DFT didn't calculate them, so one may still be lower."], "on_the_method": {"known_error": "Twenty donors' levels were 0.13 eV from measured ones on average, but the eight deeper than 0.1 eV were 0.3 off and the worst 1.2."}}, "run_times": {"this_property": ["Our DFT code, r²SCAN single point (8 atoms, 96 k-points): 8 s on 4 vCPUs (AMD EPYC).", "Our DFT code, HSE06 single point with band energies (8 atoms, 108 k-points, bands at 1 k-point): 39 s on 16 vCPUs (AMD EPYC).", "Our DFT code, r²SCAN single point with band energies (8 atoms, 225 k-points, bands at 4 k-points): 11 s on 4 vCPUs (AMD EPYC).", "Our DFT code, r²SCAN DFPT Γ-point phonons, permittivity and Born charges with their ground state (8 atoms, 135 k-points, further k-points of its own for the field's response): 37 s on 16 vCPUs (AMD EPYC).", "pydefect, finite-size charge corrections, 12 runs: 2 to 3 s each on 4 vCPUs (Intel Xeon), summing to 26 s.", "Its runs, timed or not, include those on the perfect crystal, and the semilocal search for the defect's structures."]}}